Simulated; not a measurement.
{"formula": "BiFeTaO6", "space_group": "P4_2nm", "property": "magnetic ground state among collinear orders", "method": {"name": "r²SCAN+U (U = 2.5 eV on Fe)", "program": "dft", "known_error": "On oxides and halides with a U in our tests, it told rightly whether a magnet has a net moment or is an antiferromagnet in 158 of 184, missed measured ordered moments by 0.3 μB on average, and gave an order to 10 of 11 that really have none. Its competing phases and elements may have used one too. Put on one zero, their energies agreed within 0.13 meV per atom in nine of ten, but about one magnetic run in fifty ended in another state."}, "notes": ["The moments are spins alone, and a site's is that within a sphere whose radius is about 0.4 of its atom's shortest bond.", "A label such as O1 counts that element's sites, in the structure's order.", "The values with spin–orbit coupling rest on a further run, with no atom moved and the spins started along c. All the others leave it out."], "caution": "Some of these results are doubtful; see the notes after them.", "values": {"magnetic_order": "antiferromagnetic", "kind_of_order_is_decided_in_this_method": true, "net_moment_μB_per_formula_unit": 0.0, "site_moments_μB": {"Bi": [0.05, -0.05], "Fe": [4.02, -4.02], "O1": [0.12, -0.12, 0.01, -0.01], "O2": [0.09, -0.09, 0.04, -0.04], "O3": [0.04, -0.04]}, "with_spin_orbit": {"sizes_of_spin_moments_μB": {"Fe": 4.02}}, "without_it_on_the_same_k_points": {"sizes_of_spin_moments_μB": {"Fe": 4.02}}, "list_of_orders": [{"order": "the ground state's order (spins opposed in half of the Fe–Fe pairs at 4.80 Å and half at 5.91 Å)", "energy_meV_per_magnetic_atom": -10.4}, {"order": "spins opposed in all of the Fe–Fe pairs at 4.80 Å and half at 5.91 Å", "energy_meV_per_magnetic_atom": -9.7}, {"order": "spins opposed in none of the Fe–Fe pairs at 4.80 Å and all at 5.91 Å", "energy_meV_per_magnetic_atom": -4.0}, {"order": "spins opposed in none of the Fe–Fe pairs at 4.80 Å and half at 5.91 Å", "energy_meV_per_magnetic_atom": -0.9}, {"order": "parallel spins", "energy_meV_per_magnetic_atom": 0}]}, "structure": {"cell": {"a": 4.801, "c": 9.684}, "sites": [["Bi", "2a", 0, 0, 0], ["Fe", "2a", 0, 0, 0.3277], ["Ta", "2a", 0, 0, 0.6677], ["O", "4c", 0.1769, 0.1769, 0.4976], ["O", "4c", 0.203, 0.203, 0.8097], ["O", "4c", 0.2055, 0.2055, 0.1755]], "relaxed_in": "r²SCAN+U (U = 2.5 eV on Fe)", "starting_structure": "a calculated one from the Alexandria database"}, "ground_state": {"method": "r²SCAN+U", "program": "dft", "energy_above_hull_meV_per_atom": 107}, "notes_on_the_results": {"notes": ["By their coarse meshes of k-points, the list's energies can be several meV off.", "Spins are opposed in half of the Fe–Fe pairs at 4.80 Å and in half at 5.91 Å. The spins form (100) layers 2.4 Å apart, two up and two down.", "This is the lowest state found from eight collinear starts. The list's distances and energies, per Fe, are from rougher runs with fewer k-points, on the structure relaxed from parallel spins. With the two compared states relaxed and with the full k-points, this state lies 12.0 meV per Fe below parallel spins. The list leaves out further states, from −1.4 up.", "The electrons with a U may settle in several states, and this is the lowest that a search found in this cell.", "The crystal comes out as a metal with its U, which suits insulators: a U favours moments, and an order of charges or orbitals that would open a gap can be missed."]}}